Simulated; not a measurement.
{"conductor": "Rh (fcc)", "grain_boundary": "asymmetric 50.1° boundary (2 -3 0)/(-2 8 -7) (Σ39)", "series": ["Asymmetric high-angle grain boundaries in Rh (fcc)", "The asymmetric 50.1° boundary (2 -3 0)/(-2 8 -7) (Σ39) in cubic conductors"], "method_of_the_energies": "Plane-wave PAW DFT in our DFT code, at 0 K, without vibrations or spin–orbit coupling. The periodic cell has 167 atoms, and two boundaries about 15 Å apart, which an inversion makes alike. r²SCAN relaxed its atoms (to 0.015 eV/Å, on a coarser mesh, and without the program's test for saddles) and its third vector. The energies are single points on a mesh of 28 k-points in the whole zone, in a single layer along the normal, with a Gaussian smearing of 0.15 eV extrapolated to none, and with the search for lower electronic states on. Those in PBEsol and RPBE are on r²SCAN's structures, scaled evenly to each method's own bulk volume. The plane waves fade out smoothly around 450 eV in r²SCAN, 450 eV in PBEsol and 450 eV in RPBE. The boundary's energy is the excess over the perfect crystal, on the same k-points in the plane, so that much of their error cancels.", "method_of_the_resistance": "Landauer transmission at zero bias between two semi-infinite perfect crystals, from plane-wave PAW DFT in our DFT code, in r²SCAN, PBEsol and LAK (the meta-GGA of Lebeda, Aschebrock and Kümmel), all on one structure. The junction's potential comes from a slab of 254 atoms, with about 15 Å or more of each crystal, k-points that span 38 Å or more, a Gaussian smearing of 0.1 eV and no search for lower electronic states. Each crystal's potential comes from a bulk run of its own. The plane waves fade out smoothly around 450 eV in r²SCAN, 360 eV in PBEsol and 570 eV in LAK. The conductance per area, G, is averaged over the electrons' energies at 300 K, with the atoms at rest, and is summed over 72 inequivalent k-points in r²SCAN, on a fixed mesh of 14×10. With G₁ and G₂ the perfect crystals' ballistic conductances, the specific resistance is 1/G − (1/G₁ + 1/G₂)/2, a formula that takes the arriving electrons' directions to be randomised. 1 fΩ m² is 10⁻¹⁵ Ω m². The junction is one boundary of the periodic cell, cut midway to the next on each side, and not relaxed again. The program's second, refined self-consistent run was left out.", "structure_found_by": "Learned potentials only proposed the structures. 2 independent searches, and one more from their best, made 2,712 trials on the learned NEP89 and PET-MAD-XS, many with annealing, that varied the grains' slide and the boundary's number of atoms. The learned PET-MAD ranked the best. r²SCAN relaxed 5 candidates, and this is the lowest that ended soundly, as the relaxation's mesh ranked them. No larger repeat was tried, and the search kept the boundary to a layer about 10 Å thick.", "tests": "These tests began from our usual meshes, which have a single layer of k-points along the normal. We tested one randomly drawn high-angle boundary in each of nine conductors, in r²SCAN. Grains about 1.7 times as thick changed the energy by at most 3%. Outside MoSi2, they changed the resistance by 4% in Cu and by under 2% in the rest. In six, 18 Å of each crystal in place of 11, and a finer sum over k-points, each changed the resistance by under 1%. MoSi2's changed by 7% with a longer slab and by 2% with a finer sum. Searches twice as long, from other seeds, changed the energy by at most 1.9% for eight boundaries in elemental metals and eight in compounds, but two of their resistances by 5 and 9%. For one boundary each in CoAl, RhAl, IrAl, NiSi and NiSi2, 22 Å of each crystal in place of 15 changed the resistance by at most 0.4%, though a crystal's potential had strayed by up to 0.5 eV. On 15 ordered grain boundaries in 11 conductors, 25 Å of each crystal in the slab changed the resistance by at most 0.5%. As a second code, SIESTA with TBtrans repeated 21 of our smaller general boundaries and faults in PBEsol, on the same structures and by the same formula. Of those, 9 had guests, and all were drawn at random. Our DFT code's whole resistance differed from SIESTA's by a median 0.9%, and by at most 19%.", "lab_check": "This method missed its lab check. As a share of what measured polycrystals show for each boundary crossed, which is itself uncertain by up to twofold, the median resistance of three to five clean general boundaries was about 110% in Al, 30% in Cu and 30% in Ni. Against less certain measurements it was about 110% in Ag, 50% in Au and 90% in Mo. In Zn the search gave too few boundaries to compare. Earlier studies by this method missed too, as real boundaries in bulk metals resisted more than the calculated ones. These energies haven't been compared with measurements.", "geometry": {"chosen": "At random, from the boundaries with unlike planes on the two sides that fit a small periodic cell, are turned by over 15° and lie over 10° from a symmetric one, leaving out those near Σ3 to Σ11. It stands for a general boundary, but isn't a draw from a real film's.", "lower grain": {"plane": "(2 -3 0)", "along_x": "[3 2 1]"}, "upper grain": {"plane": "(-2 8 -7)", "along_x": "[-3 1 2]"}, "disorientation_deg": 50.1, "that_smallest_equivalent_rotation's_axis_from_the_boundary's_normal_deg": 90, "sigma": 39, "largest_strain_of_either_grain_in_the_plane_percent": 0.0, "r²SCAN_lattice_constants_A": [3.801, 3.801, 3.801]}, "doubts": ["Some of these results are doubtful; see the notes after them."], "energy_J_m2": {"r²SCAN": 1.57, "PBEsol": 1.74, "RPBE": 1.42}, "resistance": {"r²SCAN": {"specific_resistance_fOhm_m2": 0.437, "conductance_per_fOhm_m2": 1.152, "perfect_crystal's_ballistic_conductance_per_fOhm_m2": {"lower grain": 2.34, "upper grain": 2.3}, "percent_of_channels_reflected": {"lower grain": 50.8, "upper grain": 49.8}, "percent_that_must_reflect_for_want_of_a_channel_at_the_same_wavevector_of_this_cell": {"lower grain": 4.0, "upper grain": 2.0}, "change_in_the_resistance_on_every_other_k_point_percent": 0.3}, "PBEsol": {"specific_resistance_fOhm_m2": 0.444, "conductance_per_fOhm_m2": 1.139, "perfect_crystal's_ballistic_conductance_per_fOhm_m2": {"lower grain": 2.33, "upper grain": 2.29}, "percent_of_channels_reflected": {"lower grain": 51.1, "upper grain": 50.2}, "percent_that_must_reflect_for_want_of_a_channel_at_the_same_wavevector_of_this_cell": {"lower grain": 4.0, "upper grain": 2.0}, "change_in_the_resistance_on_every_other_k_point_percent": 0.0}, "LAK": {"specific_resistance_fOhm_m2": 0.426, "conductance_per_fOhm_m2": 1.171, "perfect_crystal's_ballistic_conductance_per_fOhm_m2": {"lower grain": 2.36, "upper grain": 2.32}, "percent_of_channels_reflected": {"lower grain": 50.3, "upper grain": 49.4}, "percent_that_must_reflect_for_want_of_a_channel_at_the_same_wavevector_of_this_cell": {"lower grain": 4.0, "upper grain": 2.0}, "change_in_the_resistance_on_every_other_k_point_percent": -0.1}}, "its_range_across_methods_as_percent_of_their_mean": 4.3, "resistivity_that_one_such_boundary_across_a_line_every_10_nm_would_add_uOhm_cm": {"r²SCAN": 4.37, "PBEsol": 4.44, "LAK": 4.26}, "resistance_over_that_of_a_wall_that_scatters_every_electron_at_random": {"r²SCAN": 1.0, "PBEsol": 1.0, "LAK": 1.0}, "copper_by_the_same_methods": {"of": "the same boundary", "specific_resistance_fOhm_m2": {"r²SCAN": 0.241, "PBEsol": 0.239, "LAK": 0.248}, "this_one's_over_that": {"r²SCAN": 1.8, "PBEsol": 1.9, "LAK": 1.7}}, "another_form_of_this_boundary": {"about": "In r²SCAN, the next form, as the relaxation's mesh ranked them.", "energy_J_m2": 1.59, "specific_resistance_fOhm_m2": 0.407}, "the_boundary": {"about": "In r²SCAN, against the perfect crystal with as many atoms. An atom is disturbed if its dozen or so nearest neighbours lie, as a root mean square, over 0.27 Å from their places on either side.", "repeat's_area_A2": 78.1, "excess_volume_A3_per_A2": 0.33, "disturbed_atoms_per_nm2": 39.7, "thickness_of_their_layer_A": 7.3, "change_in_pairs_within_3.24_A_per_nm2": {"Rh–Rh": -17.9}, "shortest_distances_A": {"Rh–Rh": {"here": 2.45, "in_the_bulk": 2.69}}, "roomiest_hole's_distance_to_its_atoms_A": {"here": 2.24, "in_the_bulk": 1.9}}, "structure": {"repeat_in_the_plane_A": [[7.1103, 0.0, 0.0], [3.0473, 10.9871, 0.0]], "lower_crystal": {"fills_the_heights_below_A": -0.264, "vectors_A": [[1.0158, 3.6624, 0.0], [-6.0945, 3.6624, 0.0], [-2.5394, 0.7043, 0.5271]], "atoms_A": [["Rh", 6.095, 9.156, 0.0]]}, "atoms_between_A": [["Rh", 6.098, 9.146, -0.003], ["Rh", 5.079, 5.494, 0.0], ["Rh", 4.06, 1.841, 0.003], ["Rh", 2.525, 6.216, 0.519], ["Rh", 3.559, 9.857, 0.527], ["Rh", 1.523, 2.528, 0.544], ["Rh", 8.113, 10.572, 1.011], ["Rh", 7.105, 6.886, 1.055], ["Rh", 6.084, 3.251, 1.06], ["Rh", 4.571, 7.599, 1.568], ["Rh", 3.528, 3.96, 1.573], ["Rh", 2.549, 0.282, 1.61], ["Rh", 9.139, 8.315, 2.09], ["Rh", 7.129, 1.014, 2.103], ["Rh", 8.112, 4.62, 2.121], ["Rh", 4.572, 1.726, 2.633], ["Rh", 5.56, 5.33, 2.641], ["Rh", 6.617, 8.993, 2.66], ["Rh", 2.988, 6.071, 3.14], ["Rh", 4.092, 9.736, 3.19], ["Rh", 2.036, 2.355, 3.198], ["Rh", 8.718, 10.461, 3.523], ["Rh", 7.565, 6.726, 3.685], ["Rh", 6.624, 3.098, 3.706], ["Rh", 4.997, 7.456, 4.137], ["Rh", 3.138, 0.041, 4.197], ["Rh", 4.031, 3.859, 4.251], ["Rh", 2.394, 8.251, 4.72], ["Rh", 1.488, 4.559, 4.751], ["Rh", 0.578, 0.714, 4.949], ["Rh", 6.014, 5.21, 5.272], ["Rh", 5.199, 1.665, 5.276], ["Rh", 6.856, 8.265, 5.658], ["Rh", 2.715, 2.153, 5.71], ["Rh", 3.408, 6.052, 5.76], ["Rh", 8.299, 10.302, 5.961], ["Rh", 7.179, 3.02, 6.333], ["Rh", 4.335, 8.347, 6.505], ["Rh", 5.744, 10.59, 6.696], ["Rh", 4.68, 3.498, 7.034], ["Rh", 2.316, 4.285, 7.198], ["Rh", 7.331, 6.091, 7.209], ["Rh", 8.916, 8.17, 7.318], ["Rh", 3.217, 10.509, 7.5], ["Rh", 1.624, 1.685, 7.884], ["Rh", 4.737, 6.085, 8.001], ["Rh", 6.3, 8.335, 8.233], ["Rh", 7.767, 10.536, 8.445], ["Rh", 6.16, 1.765, 8.496], ["Rh", 7.647, 3.955, 8.86], ["Rh", 2.214, 6.161, 8.975], ["Rh", 3.736, 8.362, 9.109], ["Rh", 5.237, 10.578, 9.323], ["Rh", 3.707, 1.84, 9.396], ["Rh", 5.168, 4.026, 9.59], ["Rh", 6.737, 6.228, 9.816], ["Rh", 8.305, 8.427, 9.989], ["Rh", 9.8, 10.647, 10.146], ["Rh", 1.154, 1.852, 10.409], ["Rh", 2.662, 4.046, 10.495], ["Rh", 4.215, 6.26, 10.677], ["Rh", 5.752, 8.476, 10.877], ["Rh", 7.265, 10.687, 11.059], ["Rh", 5.722, 1.909, 11.206], ["Rh", 7.227, 4.115, 11.417], ["Rh", 8.777, 6.324, 11.564], ["Rh", 3.208, 8.526, 11.743], ["Rh", 4.724, 10.724, 11.944], ["Rh", 3.19, 1.946, 12.088], ["Rh", 4.692, 4.155, 12.256], ["Rh", 6.243, 6.358, 12.459], ["Rh", 7.768, 8.578, 12.627], ["Rh", 9.293, 10.778, 12.789], ["Rh", 0.644, 1.996, 13.003], ["Rh", 2.161, 4.204, 13.143], ["Rh", 3.703, 6.412, 13.309], ["Rh", 5.229, 8.614, 13.516], ["Rh", 6.751, 10.819, 13.689], ["Rh", 5.219, 2.041, 13.839], ["Rh", 6.738, 4.245, 14.046], ["Rh", 8.274, 6.461, 14.206], ["Rh", 2.693, 8.665, 14.369], ["Rh", 4.206, 10.869, 14.565], ["Rh", 2.685, 2.088, 14.724], ["Rh", 4.206, 4.301, 14.896]], "upper_crystal": {"fills_the_heights_above_A": 14.995, "vectors_A": [[-7.1103, 0.0, 0.0], [-3.0473, -10.9871, 0.0], [1.5236, 2.2068, 0.1757]], "atoms_A": [["Rh", 4.21, 4.297, 14.908]]}}, "notes_on_the_results": {"doubts": ["In r²SCAN another form, within 0.02 J/m² of this one, resists 7% less."]}, "run_times": ["r²SCAN relaxation of the bulk, in our DFT code (1 atoms): 8 s on 16 vCPUs (AMD EPYC).", "search for the boundary's low forms, on the learned potentials NEP89, PET-MAD-XS and PET-MAD, 3 runs: 1,865 to 1,933 s each on 32 vCPUs (AMD EPYC).", "r²SCAN relaxation of a form of the boundary, in our DFT code, 5 runs (167 to 170 atoms): 168 to 1,097 s each on 16 vCPUs (AMD EPYC, Intel Xeon, Intel Xeon 6975P-C).", "r²SCAN single points of the grains' perfect crystals, in our DFT code (1 atoms): 6 s on 16 vCPUs (AMD EPYC).", "r²SCAN single point of the bicrystal, in our DFT code, 2 runs (167 to 170 atoms): 83 to 86 s each on one H100.", "r²SCAN single points of the grains' perfect crystals, in our DFT code (1 atoms): 17 s on one H100.", "PBEsol relaxation of the bulk, in our DFT code (1 atoms): 6 s on 16 vCPUs (AMD EPYC).", "PBEsol single point of the bicrystal, in our DFT code (167 atoms): 50 s on one H100.", "PBEsol single points of the grains' perfect crystals, in our DFT code (1 atoms): 16 s on one H100.", "RPBE relaxation of the bulk, in our DFT code (1 atoms): 6 s on 16 vCPUs (AMD EPYC).", "RPBE single point of the bicrystal, in our DFT code (167 atoms): 37 s on one H100.", "RPBE single points of the grains' perfect crystals, in our DFT code (1 atoms): 12 s on one H100.", "r²SCAN transmission in our DFT code (254 atoms): 7,975 s on 32 vCPUs (Intel Xeon).", "PBEsol transmission in our DFT code (254 atoms): 167 s on one H100.", "LAK transmission in our DFT code (254 atoms): 13,736 s on 32 vCPUs (Intel Xeon).", "r²SCAN transmission in our DFT code (254 atoms): 189 s on one H100."]}